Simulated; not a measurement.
{"formula": "Fe3Ir2Pd", "space_group": "P4/mmm", "property": "Bader charges", "method": {"name": "r²SCAN, with Bader's analysis of the density", "program": "our DFT code", "known_error": "In our tests on over 100 crystals, our DFT code's and VASP's mean charges of an element differed by 0.01 e in the median, and by about 0.3 e at most, in perchlorates, where our DFT code's match a calculation with all the electrons."}, "notes": ["A Bader charge is not an oxidation state: in a salt it's usually smaller, and in an alloy it also counts how the atoms share the space.", "Our own script averages the atoms' charges, and gives any maximum of the density on a bond between two like atoms of a non-metal or metalloid to those atoms.", "Electrons between the atoms, as in an electride, count as an atom's unless the density has a maximum there.", "The values leave out spin–orbit coupling.", "The remaining notes are on the crystal's structure and ground state.", "r²SCAN puts the magnetic metals Cr, Fe and Co too low in energy beside many of their compounds, so one that has been made can seem unstable, most of all where that element is among its competing phases.", "r²SCAN can give a metal moments that are too large, or that the real one lacks, and can choose the wrong order."], "values": {"mean_charges_e": {"Fe": 0.74, "Ir": -0.82, "Pd": -0.59}, "mean_basin_volumes_Å3": {"Fe": 9.9, "Ir": 17.3, "Pd": 16.6}}, "structure": {"cell": {"a": 2.803, "c": 10.303}, "sites": [["Fe", "1a", 0, 0, 0], ["Fe", "2g", 0, 0, 0.3255], ["Ir", "2h", 0.5, 0.5, 0.166], ["Pd", "1d", 0.5, 0.5, 0.5]], "relaxed_in": "r²SCAN", "starting_structure": "a calculated one from the Alexandria database"}, "ground_state": {"method": "r²SCAN", "program": "our DFT code", "energy_above_hull_meV_per_atom": 2, "magnetic_order": "antiferromagnetic"}, "run_times": {"this_property": ["Our DFT code, r²SCAN single point with Bader charges (12 atoms, 675 k-points, spin-polarised): 22 s on 16 vCPUs (Intel Xeon)."]}}